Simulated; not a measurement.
{"series": "Core levels of the products of the adsorption of SiMe3Cl on fluorinated crystalline oxides", "what_changes": "the oxide", "about": "These values are gathered from the members' own records, and the series may have further members that aren't given here. A pair of members is compared in the methods that have both. The methods disagree on it if two put it in opposite orders, each by more than any stated margin, and it's otherwise too close to tell if one is within that margin. Signs are counted likewise. A percentage is null where the mean size is within the margin. Agreement between methods doesn't show that they're right.", "quantities": [{"quantity": "Si 2p3/2 binding energy from the clean face's vacuum level, in eV", "methods_and_checks": ["Plane-wave PAW DFT in VASP 6.6.1, as the difference of total energies with and without a core hole, corrected on a surface for the hole's periodic images. Each functional takes the same structure, which r²SCAN+rVV10 in our DFT code relaxed, mostly from a learned potential's proposal. Each element's binding energies are tied to one measured line, so the functionals' agreement on their size shows little, and it's their changes between members that test them. The runs have a frozen core, and on our test molecules r²SCAN's 2p shifts of Al, Si, P and S were on average 6 to 7% larger than all-electron PySCF's, by up to 0.6 eV, and some metals' were off by as large a share or more. A small shift whose initial- and final-state parts nearly cancel can be off by a larger one. A member with unlike atoms of an element gives the sort that its note names. Unless the quantity names an element, that atom can be of another element from one member to the next, as the one that binds comes first. Outside metals each face has its own zero, its vacuum level, so a change of binding energy between faces includes that of their potentials, and spectra wouldn't show it as it stands. Members can differ in their site and coverage, and their own records have the known errors."], "members": [{"member": "fluorinated wurtzite ZnO(10-10), with 11.9 F per nm²", "note": "2p3/2 of Si in C3H9Si, bonded to 3 C, and to F of the surface; its sort is unchecked against measurements", "r²SCAN": 107.22, "HSE06": 107.34, "PBEsol": 107.06}, {"member": "fluorinated β-Ga₂O₃(010), with 2.9 terminal F and 8.7 bridging F per nm²", "note": "2p3/2 of Si in C3H9Si, bonded to 3 C, and to F of the surface; its sort is unchecked against measurements", "r²SCAN": 107.5, "HSE06": 107.55, "PBEsol": 107.4}, {"member": "fluorinated bixbyite Y₂O₃(111), with 3.1 bridging F per nm²", "note": "2p3/2 of Si in C3H9Si, bonded to 3 C, and to O of the surface; its sort is unchecked against measurements", "r²SCAN": 105.86, "HSE06": 105.91, "PBEsol": 105.81}, {"member": "fluorinated bixbyite In₂O₃(111), with 3.4 bridging F per nm²", "note": "2p3/2 of Si in C3H9Si, bonded to 3 C, and to F of the surface; its sort is unchecked against measurements", "r²SCAN": 107.19, "HSE06": 107.24, "PBEsol": 107.08}], "agreement": {"margin": 0.1, "all methods": {"on_each_member's_sign": {"agree": 4, "disagree": 0}, "on_each_pair's_order": {"agree": 5, "disagree": 0, "too_close_to_tell": 1}}, "HSE06 against r²SCAN": {"on_each_member's_sign": {"agree": 4, "disagree": 0}, "on_each_pair's_order": {"agree": 5, "disagree": 0, "too_close_to_tell": 1}, "mean_difference": 0.0675, "mean_absolute_difference_as_percent_of_the_mean_size": 0.1, "mean_absolute_difference_in_changes_between_members_as_percent_of_their_mean_size": 4.2}, "PBEsol against r²SCAN": {"on_each_member's_sign": {"agree": 4, "disagree": 0}, "on_each_pair's_order": {"agree": 5, "disagree": 0, "too_close_to_tell": 1}, "mean_difference": -0.105, "mean_absolute_difference_as_percent_of_the_mean_size": 0.1, "mean_absolute_difference_in_changes_between_members_as_percent_of_their_mean_size": 6.9}}}, {"quantity": "shift from free SiMe3Cl's Si bonded to 3 C and Cl, in eV", "methods_and_checks": ["Plane-wave PAW DFT in VASP 6.6.1, as the difference of total energies with and without a core hole, corrected on a surface for the hole's periodic images. Each functional takes the same structure, which r²SCAN+rVV10 in our DFT code relaxed, mostly from a learned potential's proposal. Each element's binding energies are tied to one measured line, so the functionals' agreement on their size shows little, and it's their changes between members that test them. The runs have a frozen core, and on our test molecules r²SCAN's 2p shifts of Al, Si, P and S were on average 6 to 7% larger than all-electron PySCF's, by up to 0.6 eV, and some metals' were off by as large a share or more. A small shift whose initial- and final-state parts nearly cancel can be off by a larger one. A member with unlike atoms of an element gives the sort that its note names. Unless the quantity names an element, that atom can be of another element from one member to the next, as the one that binds comes first. Outside metals each face has its own zero, its vacuum level, so a change of binding energy between faces includes that of their potentials, and spectra wouldn't show it as it stands. Members can differ in their site and coverage, and their own records have the known errors."], "members": [{"member": "fluorinated wurtzite ZnO(10-10), with 11.9 F per nm²", "note": "2p3/2 of Si in C3H9Si, bonded to 3 C, and to F of the surface; counted from free SiMe3Cl's Si bonded to 3 C and Cl; its sort is unchecked against measurements", "r²SCAN": 0.31, "HSE06": 0.39, "PBEsol": 0.17}, {"member": "fluorinated β-Ga₂O₃(010), with 2.9 terminal F and 8.7 bridging F per nm²", "note": "2p3/2 of Si in C3H9Si, bonded to 3 C, and to F of the surface; counted from free SiMe3Cl's Si bonded to 3 C and Cl; its sort is unchecked against measurements", "r²SCAN": 0.58, "HSE06": 0.61, "PBEsol": 0.51}, {"member": "fluorinated bixbyite Y₂O₃(111), with 3.1 bridging F per nm²", "note": "2p3/2 of Si in C3H9Si, bonded to 3 C, and to O of the surface; counted from free SiMe3Cl's Si bonded to 3 C and Cl; its sort is unchecked against measurements", "r²SCAN": -1.05, "HSE06": -1.04, "PBEsol": -1.08}, {"member": "fluorinated bixbyite In₂O₃(111), with 3.4 bridging F per nm²", "note": "2p3/2 of Si in C3H9Si, bonded to 3 C, and to F of the surface; counted from free SiMe3Cl's Si bonded to 3 C and Cl; its sort is unchecked against measurements", "r²SCAN": 0.28, "HSE06": 0.29, "PBEsol": 0.18}], "agreement": {"margin": 0.1, "all methods": {"on_each_member's_sign": {"agree": 4, "disagree": 0}, "on_each_pair's_order": {"agree": 5, "disagree": 0, "too_close_to_tell": 1}}, "HSE06 against r²SCAN": {"on_each_member's_sign": {"agree": 4, "disagree": 0}, "on_each_pair's_order": {"agree": 5, "disagree": 0, "too_close_to_tell": 1}, "mean_difference": 0.0325, "mean_absolute_difference_as_percent_of_the_mean_size": 5.9, "mean_absolute_difference_in_changes_between_members_as_percent_of_their_mean_size": 4.7}, "PBEsol against r²SCAN": {"on_each_member's_sign": {"agree": 4, "disagree": 0}, "on_each_pair's_order": {"agree": 5, "disagree": 0, "too_close_to_tell": 1}, "mean_difference": -0.085, "mean_absolute_difference_as_percent_of_the_mean_size": 15.3, "mean_absolute_difference_in_changes_between_members_as_percent_of_their_mean_size": 7.3}}}, {"quantity": "Cl 2p3/2 binding energy from the clean face's vacuum level, in eV", "methods_and_checks": ["Plane-wave PAW DFT in VASP 6.6.1, as the difference of total energies with and without a core hole, corrected on a surface for the hole's periodic images. Each functional takes the same structure, which r²SCAN+rVV10 in our DFT code relaxed, mostly from a learned potential's proposal. Each element's binding energies are tied to one measured line, so the functionals' agreement on their size shows little, and it's their changes between members that test them. The runs have a frozen core, and on our test molecules r²SCAN's 2p shifts of Al, Si, P and S were on average 6 to 7% larger than all-electron PySCF's, by up to 0.6 eV, and some metals' were off by as large a share or more. A small shift whose initial- and final-state parts nearly cancel can be off by a larger one. A member with unlike atoms of an element gives the sort that its note names. Unless the quantity names an element, that atom can be of another element from one member to the next, as the one that binds comes first. Outside metals each face has its own zero, its vacuum level, so a change of binding energy between faces includes that of their potentials, and spectra wouldn't show it as it stands. Members can differ in their site and coverage, and their own records have the known errors."], "members": [{"member": "fluorinated wurtzite ZnO(10-10), with 11.9 F per nm²", "note": "2p3/2 of Cl, bonded to 2 Zn of the surface; its sort is unchecked against measurements", "r²SCAN": 205.15, "HSE06": 205.22, "PBEsol": 205.1}, {"member": "fluorinated β-Ga₂O₃(010), with 2.9 terminal F and 8.7 bridging F per nm²", "note": "2p3/2 of Cl, bonded to 2 Ga of the surface; its sort is unchecked against measurements", "r²SCAN": 206.63, "HSE06": 206.69, "PBEsol": 206.56}, {"member": "fluorinated bixbyite Y₂O₃(111), with 3.1 bridging F per nm²", "note": "2p3/2 of Cl, bonded to 2 Y of the surface; its sort is unchecked against measurements", "r²SCAN": 202.93, "HSE06": 202.91, "PBEsol": 203.0}, {"member": "fluorinated bixbyite In₂O₃(111), with 3.4 bridging F per nm²", "note": "2p3/2 of Cl, bonded to 2 In of the surface; its sort is unchecked against measurements", "r²SCAN": 204.08, "HSE06": 204.07, "PBEsol": 204.09}], "agreement": {"margin": 0.1, "all methods": {"on_each_member's_sign": {"agree": 4, "disagree": 0}, "on_each_pair's_order": {"agree": 6, "disagree": 0}}, "HSE06 against r²SCAN": {"on_each_member's_sign": {"agree": 4, "disagree": 0}, "on_each_pair's_order": {"agree": 6, "disagree": 0}, "mean_difference": 0.025, "mean_absolute_difference_as_percent_of_the_mean_size": 0.0, "mean_absolute_difference_in_changes_between_members_as_percent_of_their_mean_size": 2.8}, "PBEsol against r²SCAN": {"on_each_member's_sign": {"agree": 4, "disagree": 0}, "on_each_pair's_order": {"agree": 6, "disagree": 0}, "mean_difference": -0.01, "mean_absolute_difference_as_percent_of_the_mean_size": 0.0, "mean_absolute_difference_in_changes_between_members_as_percent_of_their_mean_size": 3.9}}}, {"quantity": "shift from free SiMe3Cl's Cl bonded to Si, in eV", "methods_and_checks": ["Plane-wave PAW DFT in VASP 6.6.1, as the difference of total energies with and without a core hole, corrected on a surface for the hole's periodic images. Each functional takes the same structure, which r²SCAN+rVV10 in our DFT code relaxed, mostly from a learned potential's proposal. Each element's binding energies are tied to one measured line, so the functionals' agreement on their size shows little, and it's their changes between members that test them. The runs have a frozen core, and on our test molecules r²SCAN's 2p shifts of Al, Si, P and S were on average 6 to 7% larger than all-electron PySCF's, by up to 0.6 eV, and some metals' were off by as large a share or more. A small shift whose initial- and final-state parts nearly cancel can be off by a larger one. A member with unlike atoms of an element gives the sort that its note names. Unless the quantity names an element, that atom can be of another element from one member to the next, as the one that binds comes first. Outside metals each face has its own zero, its vacuum level, so a change of binding energy between faces includes that of their potentials, and spectra wouldn't show it as it stands. Members can differ in their site and coverage, and their own records have the known errors."], "members": [{"member": "fluorinated wurtzite ZnO(10-10), with 11.9 F per nm²", "note": "2p3/2 of Cl, bonded to 2 Zn of the surface; counted from free SiMe3Cl's Cl bonded to Si; its sort is unchecked against measurements", "r²SCAN": -0.17, "HSE06": -0.08, "PBEsol": -0.22}, {"member": "fluorinated β-Ga₂O₃(010), with 2.9 terminal F and 8.7 bridging F per nm²", "note": "2p3/2 of Cl, bonded to 2 Ga of the surface; counted from free SiMe3Cl's Cl bonded to Si; its sort is unchecked against measurements", "r²SCAN": 1.31, "HSE06": 1.39, "PBEsol": 1.24}, {"member": "fluorinated bixbyite Y₂O₃(111), with 3.1 bridging F per nm²", "note": "2p3/2 of Cl, bonded to 2 Y of the surface; counted from free SiMe3Cl's Cl bonded to Si; its sort is unchecked against measurements", "r²SCAN": -2.39, "HSE06": -2.39, "PBEsol": -2.33}, {"member": "fluorinated bixbyite In₂O₃(111), with 3.4 bridging F per nm²", "note": "2p3/2 of Cl, bonded to 2 In of the surface; counted from free SiMe3Cl's Cl bonded to Si; its sort is unchecked against measurements", "r²SCAN": -1.24, "HSE06": -1.23, "PBEsol": -1.24}], "agreement": {"margin": 0.1, "all methods": {"on_each_member's_sign": {"agree": 3, "disagree": 0, "too_close_to_tell": 1}, "on_each_pair's_order": {"agree": 6, "disagree": 0}}, "HSE06 against r²SCAN": {"on_each_member's_sign": {"agree": 3, "disagree": 0, "too_close_to_tell": 1}, "on_each_pair's_order": {"agree": 6, "disagree": 0}, "mean_difference": 0.045, "mean_absolute_difference_as_percent_of_the_mean_size": 3.5, "mean_absolute_difference_in_changes_between_members_as_percent_of_their_mean_size": 2.8}, "PBEsol against r²SCAN": {"on_each_member's_sign": {"agree": 4, "disagree": 0}, "on_each_pair's_order": {"agree": 6, "disagree": 0}, "mean_difference": -0.015, "mean_absolute_difference_as_percent_of_the_mean_size": 3.5, "mean_absolute_difference_in_changes_between_members_as_percent_of_their_mean_size": 3.6}}}, {"quantity": "C 1s binding energy from the clean face's vacuum level, in eV", "methods_and_checks": ["Plane-wave PAW DFT in VASP 6.6.1, as the difference of total energies with and without a core hole, corrected on a surface for the hole's periodic images. Each functional takes the same structure, which r²SCAN+rVV10 in our DFT code relaxed, mostly from a learned potential's proposal. Each element's binding energies are tied to one measured line, so the functionals' agreement on their size shows little, and it's their changes between members that test them. The runs have a frozen core, and on our test molecules r²SCAN's 2p shifts of Al, Si, P and S were on average 6 to 7% larger than all-electron PySCF's, by up to 0.6 eV, and some metals' were off by as large a share or more. A small shift whose initial- and final-state parts nearly cancel can be off by a larger one. A member with unlike atoms of an element gives the sort that its note names. Unless the quantity names an element, that atom can be of another element from one member to the next, as the one that binds comes first. Outside metals each face has its own zero, its vacuum level, so a change of binding energy between faces includes that of their potentials, and spectra wouldn't show it as it stands. Members can differ in their site and coverage, and their own records have the known errors."], "members": [{"member": "fluorinated wurtzite ZnO(10-10), with 11.9 F per nm²", "note": "1s of C in C3H9Si, bonded to 3 H and Si; its sort is unchecked against measurements", "r²SCAN": 289.98, "HSE06": 290.08, "PBEsol": 289.93}, {"member": "fluorinated β-Ga₂O₃(010), with 2.9 terminal F and 8.7 bridging F per nm²", "note": "1s of C in C3H9Si, bonded to 3 H and Si; its sort is unchecked against measurements", "r²SCAN": 290.03, "HSE06": 290.08, "PBEsol": 290.06}, {"member": "fluorinated bixbyite Y₂O₃(111), with 3.1 bridging F per nm²", "note": "1s of C in C3H9Si, bonded to 3 H and Si; the mean of 1 at 288.97 and 2 at 289.40 in r²SCAN; its sort is unchecked against measurements", "r²SCAN": 289.25, "HSE06": 289.3, "PBEsol": 289.27}, {"member": "fluorinated bixbyite In₂O₃(111), with 3.4 bridging F per nm²", "note": "1s of C in C3H9Si, bonded to 3 H and Si; its sort is unchecked against measurements", "r²SCAN": 289.84, "HSE06": 289.88, "PBEsol": 289.82}], "agreement": {"margin": 0.1, "all methods": {"on_each_member's_sign": {"agree": 4, "disagree": 0}, "on_each_pair's_order": {"agree": 5, "disagree": 0, "too_close_to_tell": 1}}, "HSE06 against r²SCAN": {"on_each_member's_sign": {"agree": 4, "disagree": 0}, "on_each_pair's_order": {"agree": 5, "disagree": 0, "too_close_to_tell": 1}, "mean_difference": 0.06, "mean_absolute_difference_as_percent_of_the_mean_size": 0.0, "mean_absolute_difference_in_changes_between_members_as_percent_of_their_mean_size": 7.3}, "PBEsol against r²SCAN": {"on_each_member's_sign": {"agree": 4, "disagree": 0}, "on_each_pair's_order": {"agree": 5, "disagree": 0, "too_close_to_tell": 1}, "mean_difference": -0.005, "mean_absolute_difference_as_percent_of_the_mean_size": 0.0, "mean_absolute_difference_in_changes_between_members_as_percent_of_their_mean_size": 11.3}}}, {"quantity": "shift from free SiMe3Cl's C bonded to 3 H and Si, in eV", "methods_and_checks": ["Plane-wave PAW DFT in VASP 6.6.1, as the difference of total energies with and without a core hole, corrected on a surface for the hole's periodic images. Each functional takes the same structure, which r²SCAN+rVV10 in our DFT code relaxed, mostly from a learned potential's proposal. Each element's binding energies are tied to one measured line, so the functionals' agreement on their size shows little, and it's their changes between members that test them. The runs have a frozen core, and on our test molecules r²SCAN's 2p shifts of Al, Si, P and S were on average 6 to 7% larger than all-electron PySCF's, by up to 0.6 eV, and some metals' were off by as large a share or more. A small shift whose initial- and final-state parts nearly cancel can be off by a larger one. A member with unlike atoms of an element gives the sort that its note names. Unless the quantity names an element, that atom can be of another element from one member to the next, as the one that binds comes first. Outside metals each face has its own zero, its vacuum level, so a change of binding energy between faces includes that of their potentials, and spectra wouldn't show it as it stands. Members can differ in their site and coverage, and their own records have the known errors."], "members": [{"member": "fluorinated wurtzite ZnO(10-10), with 11.9 F per nm²", "note": "1s of C in C3H9Si, bonded to 3 H and Si; counted from free SiMe3Cl's C bonded to 3 H and Si; its sort is unchecked against measurements", "r²SCAN": -0.17, "HSE06": -0.08, "PBEsol": -0.27}, {"member": "fluorinated β-Ga₂O₃(010), with 2.9 terminal F and 8.7 bridging F per nm²", "note": "1s of C in C3H9Si, bonded to 3 H and Si; counted from free SiMe3Cl's C bonded to 3 H and Si; its sort is unchecked against measurements", "r²SCAN": -0.11, "HSE06": -0.09, "PBEsol": -0.13}, {"member": "fluorinated bixbyite Y₂O₃(111), with 3.1 bridging F per nm²", "note": "1s of C in C3H9Si, bonded to 3 H and Si; the mean of 1 at -1.18 and 2 at -0.75 in r²SCAN; counted from free SiMe3Cl's C bonded to 3 H and Si; its sort is unchecked against measurements", "r²SCAN": -0.89, "HSE06": -0.87, "PBEsol": -0.93}, {"member": "fluorinated bixbyite In₂O₃(111), with 3.4 bridging F per nm²", "note": "1s of C in C3H9Si, bonded to 3 H and Si; counted from free SiMe3Cl's C bonded to 3 H and Si; its sort is unchecked against measurements", "r²SCAN": -0.31, "HSE06": -0.28, "PBEsol": -0.38}], "agreement": {"margin": 0.1, "all methods": {"on_each_member's_sign": {"agree": 2, "disagree": 0, "too_close_to_tell": 2}, "on_each_pair's_order": {"agree": 5, "disagree": 0, "too_close_to_tell": 1}}, "HSE06 against r²SCAN": {"on_each_member's_sign": {"agree": 2, "disagree": 0, "too_close_to_tell": 2}, "on_each_pair's_order": {"agree": 5, "disagree": 0, "too_close_to_tell": 1}, "mean_difference": 0.04, "mean_absolute_difference_as_percent_of_the_mean_size": 10.8, "mean_absolute_difference_in_changes_between_members_as_percent_of_their_mean_size": 8.9}, "PBEsol against r²SCAN": {"on_each_member's_sign": {"agree": 4, "disagree": 0}, "on_each_pair's_order": {"agree": 5, "disagree": 0, "too_close_to_tell": 1}, "mean_difference": -0.0575, "mean_absolute_difference_as_percent_of_the_mean_size": 15.5, "mean_absolute_difference_in_changes_between_members_as_percent_of_their_mean_size": 10.9}}}, {"quantity": "shift from the substrate's own line, of a surface atom that the species has changed, in eV", "methods_and_checks": ["Plane-wave PAW DFT in VASP 6.6.1, as the difference of total energies with and without a core hole, corrected on a surface for the hole's periodic images. Each functional takes the same structure, which r²SCAN+rVV10 in our DFT code relaxed, mostly from a learned potential's proposal. Each element's binding energies are tied to one measured line, so the functionals' agreement on their size shows little, and it's their changes between members that test them. The runs have a frozen core, and on our test molecules r²SCAN's 2p shifts of Al, Si, P and S were on average 6 to 7% larger than all-electron PySCF's, by up to 0.6 eV, and some metals' were off by as large a share or more. A small shift whose initial- and final-state parts nearly cancel can be off by a larger one. A member with unlike atoms of an element gives the sort that its note names. Unless the quantity names an element, that atom can be of another element from one member to the next, as the one that binds comes first. Outside metals each face has its own zero, its vacuum level, so a change of binding energy between faces includes that of their potentials, and spectra wouldn't show it as it stands. Members can differ in their site and coverage, and their own records have the known errors."], "members": [{"member": "fluorinated wurtzite ZnO(10-10), with 11.9 F per nm²", "note": "2p3/2 of surface Zn bonded to 2 O and F, and to Cl of the species; its sort is unchecked against measurements", "r²SCAN": 0.26, "HSE06": 0.24, "PBEsol": 0.26}, {"member": "fluorinated β-Ga₂O₃(010), with 2.9 terminal F and 8.7 bridging F per nm²", "note": "2p3/2 of surface Ga bonded to 2 O and 2 F, and to Cl of the species; its sort is unchecked against measurements", "r²SCAN": 0.89, "HSE06": 0.91, "PBEsol": 0.83}, {"member": "fluorinated bixbyite Y₂O₃(111), with 3.1 bridging F per nm²", "note": "3d5/2 of surface Y bonded to 5 O, and to Cl of the species; its sort is unchecked against measurements", "r²SCAN": 0.2, "HSE06": 0.19, "PBEsol": 0.17}, {"member": "fluorinated bixbyite In₂O₃(111), with 3.4 bridging F per nm²", "note": "3d5/2 of surface In bonded to 4 O and F, and to Cl of the species; its sort is unchecked against measurements", "r²SCAN": 0.56, "HSE06": 0.57, "PBEsol": 0.52}], "agreement": {"margin": 0.1, "all methods": {"on_each_member's_sign": {"agree": 4, "disagree": 0}, "on_each_pair's_order": {"agree": 5, "disagree": 0, "too_close_to_tell": 1}}, "HSE06 against r²SCAN": {"on_each_member's_sign": {"agree": 4, "disagree": 0}, "on_each_pair's_order": {"agree": 5, "disagree": 0, "too_close_to_tell": 1}, "mean_difference": 0.0, "mean_absolute_difference_as_percent_of_the_mean_size": 3.1, "mean_absolute_difference_in_changes_between_members_as_percent_of_their_mean_size": 5.9}, "PBEsol against r²SCAN": {"on_each_member's_sign": {"agree": 4, "disagree": 0}, "on_each_pair's_order": {"agree": 5, "disagree": 0, "too_close_to_tell": 1}, "mean_difference": -0.0325, "mean_absolute_difference_as_percent_of_the_mean_size": 6.8, "mean_absolute_difference_in_changes_between_members_as_percent_of_their_mean_size": 8.0}}}]}